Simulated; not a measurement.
{"formula": "PrB3O6", "space_group": "C2/c", "property": "orbital make-up of the electronic states", "method": {"name": "r²SCAN, with Löwdin's projections of the states", "program": "our DFT code", "known_error": "In our tests on 61 crystals, our DFT code and VASP agreed within 0.05 eV on a centre and 1 point on a share nine times in ten, but another choice of orbitals often changes a share by 10 to 60% of itself, and typically moves a centre by 0.1 eV, or by 0.3 for an early metal's d and 0.7 for a metal's p."}, "notes": ["Our DFT code projects the states on free atoms' orbitals, made orthogonal by Löwdin's method, and our own script averages over energy, so counts and shares are approximate.", "A shell's centre is the mean energy of the middle 80% of its filled states, over all its element's atoms, and its marks are the means around their 10% and 90% points. Its count includes its share of the bonds, so a formally empty shell has one too.", "What a shell has below the lowest energy that is counted, as in the 2s bands of N, O and F, is left out, so its count can be short.", "Energies are from the valence-band top, and states are counted down to −12 eV. A shell may have gaps between its marks, so its centre is a mean and needn't be a level. Weight in a distant band can pull a mark far out, and the centre too.", "The shares of the highest filled and the lowest empty state are means over any states that are degenerate with them. Those within 0.3 eV can differ, since a flatter band nearby can outweigh that state.", "The rest of the states lies in shells that aren't named, such as most elements' outer s, or in no orbital, as between the atoms. Most metals' empty p shells aren't projected on, so their neighbours' counts and shares take in part of that weight.", "The d shell of Pr is wide enough to take in part of the neighbours' states, so its weight in the filled states can be too high.", "The remaining notes are on the crystal's structure and ground state.", "Pr is calculated as trivalent, with its 4f electrons held in the core, so their moment and levels are left out. Its PAW file is pslibrary's, regenerated with an added f projector that was set by agreement with VASP.", "Pr's filled 4f level can really lie above the anions' bands, and narrow the gap greatly.", "The gap in r²SCAN is usually too narrow, unless a real 4f level lies inside it."], "structure": {"cell": {"a": 9.852, "b": 8.141, "c": 6.421, "beta": 126.71}, "sites": [["Pr", "4e", 0, 0.1981, 0.25], ["B", "4e", 0, 0.7787, 0.25], ["B", "8f", 0.2257, 0.4319, 0.0826], ["O", "8f", 0.1025, 0.3122, 0.9915], ["O", "8f", 0.1058, 0.1128, 0.7135], ["O", "8f", 0.2009, 0.414, 0.4998]], "relaxed_in": "r²SCAN", "starting_structure": "a measured one from the Crystallography Open Database"}, "values": {"filled_shells": {"Pr 5d": {"electrons_per_atom": 1.1, "centre_eV": -3.05, "lower_mark_eV": -5.6, "upper_mark_eV": -1.0}, "B 2p": {"electrons_per_atom": 1.1, "centre_eV": -5.37, "lower_mark_eV": -8.2, "upper_mark_eV": -2.4}, "O 2p": {"electrons_per_atom": 4.9, "centre_eV": -3.12, "lower_mark_eV": -7.3, "upper_mark_eV": -0.8}}, "shares_within_0.3_eV_of_the_valence_band_top_percent": {"O 2p": 96, "Pr 5d": 1, "B 2p": 1, "the rest": 2}, "shares_within_0.3_eV_of_the_conduction_band_bottom_percent": {"Pr 5d": 56, "B 2p": 31, "O 2p": 7, "the rest": 7}, "shares_of_the_highest_filled_state_percent": {"O 2p": 98, "the rest": 1}, "shares_of_the_lowest_empty_state_percent": {"Pr 5d": 51, "B 2p": 33, "O 2p": 5, "the rest": 10}}, "ground_state": {"method": "r²SCAN", "program": "our DFT code", "energy_above_hull_meV_per_atom": 0, "magnetic_order_without_4f_moments": "none"}, "run_times": {"this_property": ["Our DFT code, r²SCAN single point with density of states (20 atoms, 5×5×5 k-mesh, 1,100-point k-mesh for the density of states): 39 s on 16 vCPUs (AMD EPYC)."]}}